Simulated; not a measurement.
{"formula": "FeTh2Se5", "space_group": "C2/c", "property": "phonon spectrum", "method": {"name": "harmonic phonons by finite displacements in r²SCAN", "program": "The DFT code for the forces and phonopy 4.13 for the interpolation, with our own scripts for the force constants and sums", "known_error": "In our tests of r²SCAN on magnetic insulators, mostly with a U, the highest optical frequency at Γ, without any longitudinal shift, was typically 1% from the measured one and at worst 35% (17 crystals), and the entropy, which lacks the spins' part, up to 22% too low (4)."}, "notes": ["The force constants are from frozen waves at 6 distinct wavevectors, on a superlattice that is at least 13 Å across.", "The LO–TO splitting is from Born charges and ε∞ found by perturbation theory with PBEsol+U, on the crystal as relaxed in PBEsol+U, with a U of 3.5 eV on Fe, so the longitudinal modes and the highest frequency are less sure than the rest.", "The optical frequencies at Γ are without the shift of the longitudinal modes.", "The sums over the modes are given whether or not the crystal survives to each temperature, and leave out anharmonicity, thermal expansion and the spins' part.", "An instability between the calculated wavevectors could be missed, as could a weak one to a uniform strain.", "The Debye temperature is that of a Debye spectrum with the same mean frequency, and can lie far from the usual one, which rests on the sound waves.", "The dispersion's lines are in the reciprocal axes of the conventional cell, and run from Γ up to the wave that doubles the primitive cell. A point with * is interpolated, which is least sure for the lowest branches, and can make a real mode imaginary. At ζ = 0 the longitudinal modes have their shift for that direction.", "Wavevectors q are in the reciprocal axes of the conventional cell.", "The vibrations are calculated without spin–orbit coupling, which can shift them with such heavy atoms.", "The remaining notes are on the crystal's structure and ground state.", "r²SCAN can choose the wrong magnetic order, or give one to a crystal that really has none."], "caution": "The crystal's structure or ground state is in some doubt; see the notes after the results.", "structure": {"cell": {"a": 15.696, "b": 6.742, "c": 7.523, "beta": 97.34}, "sites": [["Fe", "4c", 0.25, 0.25, 0], ["Th", "8f", 0.1067, 0.219, 0.5821], ["Se", "4e", 0, 0.0785, 0.25], ["Se", "8f", 0.0908, 0.3773, 0.9327], ["Se", "8f", 0.2206, 0.0771, 0.312]], "relaxed_in": "r²SCAN", "starting_structure": "a calculated one from the Materials Project"}, "values": {"has_imaginary_modes": false, "highest_frequency_cm-1": 219, "optical_frequencies_at_gamma_cm-1": [51, 64, 65, 66, 66, 71, 79, 81, 83, 85, 87, 92, 99, 101, 110, 111, 112, 113, 117, 125, 130, 131, 132, 134, 137, 141, 141, 146, 148, 152, 158, 159, 162, 163, 166, 168, 168, 170, 173, 179, 184, 188, 195, 198, 207], "highest_longitudinal_frequency_at_gamma_cm-1": 219, "frequencies_at_zone_boundary_cm-1": {"q = (1, 0, 0)": [36, 40, 41, 50, 59, 65, 67, 67, 72, 77, 77, 80, 88, 89, 94, 98, 98, 102, 108, 112, 116, 116, 122, 125, 132, 133, 136, 138, 142, 144, 144, 152, 154, 154, 162, 167, 167, 167, 169, 172, 173, 176, 189, 192, 198, 200, 202, 203], "q = (1/2, 1/2, 1/2)": [36, 42, 46, 53, 57, 62, 64, 64, 71, 75, 76, 78, 80, 87, 96, 98, 101, 107, 113, 117, 117, 120, 124, 124, 128, 129, 137, 137, 141, 146, 150, 151, 154, 156, 160, 162, 163, 167, 168, 170, 174, 176, 176, 183, 200, 200, 205, 207], "q = (1/2, 1/2, 0)": [41, 41, 45, 48, 51, 59, 68, 69, 74, 77, 82, 83, 88, 88, 98, 101, 105, 107, 108, 111, 116, 117, 120, 122, 131, 132, 135, 137, 138, 141, 145, 149, 152, 154, 156, 163, 166, 166, 170, 172, 173, 178, 181, 187, 189, 193, 214, 217], "q = (0, 0, 1/2)": [44, 44, 49, 49, 65, 65, 69, 69, 74, 74, 86, 86, 88, 88, 91, 91, 102, 102, 107, 107, 114, 114, 119, 119, 133, 133, 141, 141, 144, 144, 145, 145, 154, 154, 158, 158, 162, 162, 171, 171, 177, 177, 185, 185, 202, 202, 211, 211], "q = (1, 0, 1/2)": [46, 46, 49, 49, 56, 56, 62, 62, 79, 79, 84, 84, 92, 92, 96, 96, 101, 101, 110, 110, 111, 111, 120, 120, 133, 133, 138, 138, 142, 142, 145, 145, 151, 151, 159, 159, 163, 163, 170, 170, 178, 178, 189, 189, 202, 202, 208, 208]}, "dispersion_cm-1": {"(ζ, 0, 0)": {"ζ = 0": [0, 0, 0, 51, 64, 66, 67, 67, 71, 79, 81, 83, 87, 91, 92, 99, 101, 110, 111, 113, 114, 117, 126, 129, 131, 132, 134, 141, 141, 146, 148, 151, 153, 159, 162, 163, 166, 166, 168, 170, 173, 178, 184, 188, 195, 196, 198, 207], "ζ = 1/2*": [20, 24, 42, 48, 59, 62, 68, 68, 72, 72, 81, 84, 87, 94, 95, 98, 100, 104, 109, 113, 114, 119, 124, 128, 128, 131, 136, 139, 142, 142, 148, 151, 155, 158, 160, 165, 167, 167, 170, 170, 171, 177, 187, 190, 196, 198, 199, 206], "ζ = 1": [36, 40, 41, 50, 59, 65, 67, 67, 72, 77, 77, 80, 88, 89, 94, 98, 98, 102, 108, 112, 116, 116, 122, 125, 132, 133, 136, 138, 142, 144, 144, 152, 154, 154, 162, 167, 167, 167, 169, 172, 173, 176, 189, 192, 198, 200, 202, 203]}, "(0, ζ, 0)": {"ζ = 0": [0, 0, 0, 51, 64, 65, 67, 67, 73, 79, 81, 83, 85, 87, 92, 99, 101, 111, 112, 113, 117, 122, 125, 130, 131, 132, 134, 137, 141, 142, 146, 152, 157, 157, 160, 162, 166, 167, 168, 168, 170, 179, 180, 184, 188, 195, 207, 219], "ζ = 1/2*": [38, 43, 43, 48, 54, 60, 62, 70, 73, 77, 83, 84, 86, 91, 94, 104, 105, 106, 108, 115, 116, 117, 119, 122, 131, 132, 135, 136, 139, 141, 143, 148, 149, 157, 158, 162, 166, 168, 170, 172, 172, 176, 184, 187, 188, 193, 213, 217], "ζ = 1": [36, 40, 41, 50, 59, 65, 67, 67, 72, 77, 77, 80, 88, 89, 94, 98, 98, 102, 108, 112, 116, 116, 122, 125, 132, 133, 136, 138, 142, 144, 144, 152, 154, 154, 162, 167, 167, 167, 169, 172, 173, 176, 189, 192, 198, 200, 202, 203]}, "(0, 0, ζ)": {"ζ = 0": [0, 0, 0, 51, 64, 65, 66, 67, 71, 79, 81, 84, 85, 87, 92, 99, 101, 110, 111, 113, 114, 117, 127, 129, 131, 132, 136, 139, 141, 141, 146, 148, 154, 159, 162, 163, 166, 166, 168, 170, 173, 173, 184, 188, 195, 198, 207, 217], "ζ = 1/4*": [24, 26, 43, 53, 59, 65, 68, 70, 74, 75, 82, 83, 84, 89, 91, 97, 99, 107, 111, 112, 115, 117, 123, 123, 132, 134, 136, 139, 142, 144, 145, 146, 152, 155, 159, 161, 164, 164, 170, 170, 174, 177, 185, 186, 199, 199, 208, 215], "ζ = 1/2": [44, 44, 49, 49, 65, 65, 69, 69, 74, 74, 86, 86, 88, 88, 91, 91, 102, 102, 107, 107, 114, 114, 119, 119, 133, 133, 141, 141, 144, 144, 145, 145, 154, 154, 158, 158, 162, 162, 171, 171, 177, 177, 185, 185, 202, 202, 211, 211]}}, "density_of_states": {"bin_width_cm-1": 20, "percent_of_modes": [0, 3, 8, 11, 11, 13, 12, 15, 15, 7, 5]}, "mean_frequency_cm-1": 124, "mean_frequency_by_element_cm-1": {"Fe": 122, "Th": 89, "Se": 139}, "debye_temperature_of_the_mean_frequency_K": 238, "widest_gap_cm-1": 0, "zero_point_energy_meV_per_atom": 23.1, "vibrational_free_energy_meV_per_atom": {"50 K": 22, "100 K": 16, "200 K": -9, "298 K": -45, "600 K": -202, "1000 K": -469}, "vibrational_entropy_J_per_K_mol_atoms": {"50 K": 5.8, "100 K": 16.2, "200 K": 31.0, "298 K": 40.5, "600 K": 57.6, "1000 K": 70.3}, "isochoric_heat_capacity_J_per_K_mol_atoms": {"50 K": 10.5, "100 K": 19.0, "200 K": 23.2, "298 K": 24.1, "600 K": 24.7, "1000 K": 24.9}, "isochoric_specific_heat_at_298_K_J_per_g_K": 0.211, "mean_on_site_force_constant_N_per_m": {"Fe": 53, "Th": 133, "Se": 98}, "rms_displacement_along_one_axis_at_298_K_Å": {"Fe": 0.117, "Th": 0.089, "Se": 0.094}, "rms_displacement_along_one_axis_at_0_K_Å": {"Fe": 0.053, "Th": 0.032, "Se": 0.043}, "rms_displacement_by_axis_at_298_K_Å": {"Fe": {"a": 0.118, "b": 0.116, "c": 0.118}, "Th": {"a": 0.088, "b": 0.096, "c": 0.084}, "Se": {"a": 0.09, "b": 0.098, "c": 0.094}}}, "ground_state": {"method": "r²SCAN", "program": "dft", "energy_above_hull_meV_per_atom": 28, "magnetic_order": "antiferromagnetic"}, "notes_on_the_results": {"notes": ["The zone's boundary is listed only where a wave doubles the cell. The softest mode there has 57% of its kinetic energy on Th and 34% on Se, and moves the atoms mostly along b.", "The spectrum has no gap wider than 6 cm⁻¹.", "The forces are those of its calculated antiferromagnetic order at 0 K.", "The remaining notes are on the crystal's structure and ground state.", "Without a U, the gap in r²SCAN of a compound with moments on an open d shell can be several times too narrow."]}, "run_times": {"this_property": ["r²SCAN single point, 118 runs (spin-polarised): from 69 s (16 atoms, 128 k-points) to 16 min (32 atoms, 64 k-points) on 16 vCPUs, summing to 6.3 h.", "PBEsol+U single point, 4 runs (16 atoms, spin-polarised): from 14 s (15 k-points, light settings) to 47 s (30 k-points) on 4 vCPUs (AMD EPYC), summing to 1.9 min.", "PBEsol+U single point (16 atoms, 100 k-points, spin-polarised): 32 s on 16 vCPUs (AMD EPYC).", "PBEsol+U search for the lowest filling of the orbitals, 2 runs (16 atoms, 6 k-points, spin-polarised, light settings): 17 to 54 s each on 4 vCPUs (AMD EPYC).", "PBEsol+U relaxation (16 atoms, 30 k-points, spin-polarised, 6 steps): 25 s on 16 vCPUs (AMD EPYC).", "PBEsol+U single point with band energies, 2 runs (16 atoms, 100 k-points, spin-polarised): 40 s (bands at 51 k-points) and 59 s (bands at 132 k-points) on 16 vCPUs (AMD EPYC).", "PBEsol+U DFPT permittivity and Born charges with their ground state (16 atoms, 60 k-points, further k-points of its own for the field's response, spin-polarised): 14 min on 16 vCPUs (AMD EPYC).", "phonopy, phonon spectrum and thermal properties from given force constants (16 atoms): 6 s on 4 vCPUs (AMD EPYC).", "phonopy, phonon density of states from given force constants (16 atoms): 3 s on 4 vCPUs (AMD EPYC).", "phonopy, phonon dispersion from given force constants (16 atoms): 2 s on 4 vCPUs (AMD EPYC).", "Together these used 105 vCPU-hours."]}}